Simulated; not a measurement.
{"formula": "Y4Co2Zn3", "space_group": "P2/m", "property": "plasma frequency and Fermi velocity", "method": {"name": "r²SCAN", "program": "The DFT code and BoltzTraP2 26.3.1", "known_error": "In our tests on 28 metals, its plasma frequencies missed the measured ones by 13% in the median and were mostly too high, most of all in the magnets Fe and FeSn, at 1.7 and 2.6 times the measured."}, "notes": ["BoltzTraP2 interpolated the bands from 2290 irreducible k-points. The sums over the Fermi surface are at 300 K, without spin–orbit coupling. The plasma frequency is Drude's, unscreened. All electrons are taken to have one mean free path λ, which isn't calculated. Correlations that make electrons heavier are left out.", "These are the figures of the magnetic order that is given, and can change much with that order.", "The remaining notes are on the crystal's structure and ground state.", "r²SCAN puts the magnetic metals Cr, Fe and Co too low in energy beside many of their compounds, so one that has been made can seem unstable, most of all where that element is among its competing phases.", "r²SCAN can give a metal moments that are too large, or that the real one lacks, and can choose the wrong order."], "values": {"plasma_frequency_eV": 3.06, "rms_fermi_velocity_1e5_m_per_s": 3.57, "resistivity_times_mean_free_path_1e-16_ohm_m2": 20.9, "lowest_plasma_frequency_eV": 2.57, "highest_plasma_frequency_eV": 3.54, "resistivity_times_mean_free_path_along_best_axis_1e-16_ohm_m2": 16.6, "resistivity_times_mean_free_path_along_worst_axis_1e-16_ohm_m2": 28.7, "spin_polarisation_of_current_percent": 37}, "structure": {"cell": {"a": 7.076, "b": 3.56, "c": 7.682, "beta": 106.11}, "sites": [["Y", "2m", 0.0797, 0, 0.7188], ["Y", "2m", 0.3895, 0, 0.2098], ["Co", "2n", 0.346, 0.5, 0.9018], ["Zn", "1b", 0, 0.5, 0], ["Zn", "2n", 0.3075, 0.5, 0.5218]], "relaxed_in": "r²SCAN", "starting_structure": "a calculated one from the Open Quantum Materials Database"}, "ground_state": {"method": "r²SCAN", "program": "dft", "energy_above_hull_meV_per_atom": 59, "magnetic_order": "ferromagnetic"}, "notes_on_the_results": {"notes": ["The plasma frequency is 3.54 eV along b, 3.00 at 2° from [101] and 2.57 at 3° from [10−1], with a root mean square of 3.06.", "The resistivity times λ is 16.6 × 10⁻¹⁶ Ω m² along b, 20.7 at 4° from [101] and 28.7 along [10−1], with a harmonic mean of 20.9.", "The mean plasma frequency is 2.53 eV for the majority spin and 1.72 eV for the minority spin, which add in squares. In these sums the two spins have 0.28 and 0.30 states per eV and atom, with root-mean-square velocities of 4.23 and 2.80 × 10⁵ m/s. With one relaxation time, the current's spin polarisation is 37%, in favour of the majority spin."]}, "run_times": {"this_property": ["r²SCAN single point with band energies, 9 runs (9 atoms, 528 k-points, spin-polarised): from 30 s (bands at 113 k-points) to 54 s (bands at 764 k-points) on 16 vCPUs (AMD EPYC), summing to 6.4 min.", "BoltzTraP2, band interpolation and Boltzmann transport, 4 runs (9 atoms): from 6 s (14 bands, 113 irreducible k-points) to 41 s (15 bands, 2,290 irreducible k-points) on 4 vCPUs (AMD EPYC), summing to 65 s.", "Together these used 1.8 vCPU-hours."]}}